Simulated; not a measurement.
{"property": "core-level binding energies and their shifts (XPS)", "surface": "AlN(0001), with NH₂ on three in four of the top Al atoms and NH₃ on the rest", "species": "F2 (fluorine), after a reaction on the surface. It is split into HF (with H from the slab, with no bond to the surface) and F (bonded to the surface's Al). Within the adsorbate 1 F–F bond opened. Within the slab 1 Al–N and 1 N–H bonds opened and 1 N–N bond formed.", "structure_from": "r²SCAN+rVV10 in our DFT code relaxed it, after a search with a learned potential. That search was for the whole adsorbate and met this product on the way, so other products may lie lower, and the barrier to it wasn't calculated. In that functional it lies at -5.43 eV from the clean slab and the free adsorbate.", "series": ["Core levels of the products of the adsorption of fluorinating gases on AlN(0001), with NH₂ on three in four of the top Al atoms and NH₃ on the rest, changing the gas", "Core levels of the products of the adsorption of F2 on NHx-ended nitrides, changing the nitride"], "slab": "The slab was cut from the bulk crystal, with 4 bilayers, and H on three in four of the back's N atoms, which fills its bands. The lowest 2 bilayers and those H are held. The best arrangements from annealing with the learned potential PET-MAD-S were at most 0.01 eV lower in DFT. Here its cell has 60 N, 48 Al, 36 H and 2 F in all, on 1.00 nm², which makes 1.00 of the added species per nm². The slab is undoped, so the field of the crystal's spontaneous polarisation isn't screened by carriers. Its lowest empty level lies at its back, which narrows its gap and can take an adsorbate's electron.", "definition": "A binding energy is the energy that takes one electron out of that atom's core shell, with the other electrons relaxed and the nuclei held, as in the main line of an X-ray photoelectron spectrum (XPS). It counts from the clean face's vacuum level, with the substrate's own lines held where they are on the clean face, as spectra are aligned in practice. A measured spectrum counts from the sample's Fermi level, and so lies several eV lower, so it's the distances between the lines here, the substrate's included, that compare with one. A shift is this line less the other, so that a positive one is a higher binding energy. Its initial-state part is the change in the depth of the shell's Kohn–Sham level without a hole, and its final-state part is the rest, which is negative where the hole is better screened. Satellites, multiplets and vibrations are left out.", "method": "Plane-wave PAW DFT in VASP 6.6.1, in r²SCAN, HSE06 and PBEsol, all on that one structure, with a cutoff of 450 eV, real-space projectors, Gaussian smearing of 0.05 eV, the Γ point, and the Coulomb kernel cut off across the vacuum. The PAW files are N_GW, Al_GW, H and F. Each energy is the difference of two self-consistent total energies, with and without the hole (ΔSCF). The hole is spherical and has no spin, and the rest of the core is frozen. The runs have no spin. The electron leaves the slab. Our own classical correction turns the thin slab, with a hole in every cell, into a thick solid with one hole. It treats the hole as a charge in a layered dielectric (after Komsa and Pasquarello, Phys. Rev. Lett. 110, 095505, 2013), whose permittivity is the slab's own answer to a field in r²SCAN. With a hole the bands' fillings are held, with few or no empty bands, so VASP's warnings of too few bands and of their order are expected. The energy is minimised until a step gains under 3 meV, or for at most 16 steps (twice, if those still gain over 30), in PBEsol from the ground state's orbitals, and then in each other functional from the last one's. That aims at the state which grows out of the ground state, though where the hole pulls an empty level down, electrons can drift into it. Charges are Bader's, from critic2, and count the hole's own. They're only a rough guide to a shift, since a hole makes its atom's basin swell, and the border between two atoms of one element moves easily. So a species' gain of Bader electrons overstates what the hole draws from the slab, most of all where its atom is bonded to the surface. A bond here is a distance within about 0.4 Å of the sum of two covalent radii.", "scale": "The calculation gives only differences, so each functional is made to match one measured line of each element, which no shift depends on: F 1s at 694.31 eV in HF gas (as given by Beach, 1985); Al 2p3/2 at 72.7 eV from the Fermi level in aluminium (as given by Preobrajenski et al., 2021), with HSE06 made to match r²SCAN on AlCl3 gas instead; N 1s at 405.52 eV in NH3 gas (as given by Jana and Herbert, 2023). ", "known_errors": "Our lab check was on OH, water and small molecules on oxides, half of them on TiO₂. r²SCAN missed 14 measured shifts between two lines of one element in one sample by 0.30 eV on average, or 11% of their mean size (HSE06 by 0.31 eV and PBEsol by 0.29 eV), and by 1.1 at most, and had the right sign in 14 of the 14 of 0.2 eV or more. It missed 4 distances between lines of unlike elements by 0.34 eV on average, or 0.16% (HSE06 by 0.26 eV and PBEsol by 0.53 eV), and by 0.5 at most. That met our own marks. It had no case like this one, with such a species on this sort of substrate, so these values' errors may be larger. The scale of Al is set in a metallic crystal, and carries over to other materials less well. On such scales r²SCAN's binding energies of gases were off from measurements by -0.1 to +0.1 eV for Sn, -1.2 to -0.3 eV for Ti, -1.1 to -0.3 eV for Cr, +0.3 to +0.4 eV for Fe and +0.2 to +0.9 eV for Co (at most 0.3%), and no other element was tested. A distance between such a line and another element's has that error too, and shifts between like compounds should be surer. On the molecules by which we chose the PAW files, r²SCAN's shifts differed on average from those of all-electron PySCF, whose whole core relaxes, by 0.03 eV for F (3%; 8 molecules; 0.01 eV in the final-state part alone), 0.15 eV for Al (6%; 6 molecules; 0.09 eV in the final-state part alone) and 0.04 eV for N (1%; 8 molecules; 0.02 eV in the final-state part alone). In tests on a few insulators and semiconductors, a line moved by 0.03 eV on average and 0.16 at most with the holes twice as far apart, at the same coverage (21 holes, in PBEsol); by 0.03 eV on average and 0.10 at most with a thicker slab (9 holes, in PBEsol); by 0.01 eV on average and 0.08 at most with a finer k-mesh (15 holes, in PBEsol); by 0.03 eV on average and 0.13 at most with a cutoff of 600 eV and exact projectors (9 holes, in r²SCAN). Between our thin slabs of one compound, the distance of the substrate's own lines from each other varies by up to about 0.4 eV (0.7 in SrTiO₃). No shift of a surface species from a free molecule was checked against measurements, and such a one also has the error of the face's vacuum level. The lines are for this coverage, and include the field of the species in the other cells. In three PBEsol tests outside metals, a quarter of the coverage moved a line by 0.14 to 0.37 eV, or 14 to 27% of the species' change to the vacuum level. A line also depends on its structure: bonds 0.02 Å shorter moved one molecule's Hf 4f by 0.22 eV.", "substrate": {"about": "Its own lines are of a hole on one atom near the clean slab's middle, which is only 6 Å under its outermost atoms, moved by their initial-state shifts to the mean of that element's atoms there.", "doubt": "This polar slab has a field of its own, which tilted the inner levels by about 0.38 eV a bilayer in a PBEsol test of one ending. That lowers the top's lines against the substrate's own by roughly 0.55 eV, which isn't taken out, and can be most of a shift.", "binding_energy_eV": {"Al 2p3/2": {"r²SCAN": 77.44, "HSE06": 77.35, "PBEsol": 77.28}, "N 1s": {"r²SCAN": 400.7, "HSE06": 400.76, "PBEsol": 400.84}}, "standard_deviation_of_those_atoms'_levels_in_r²SCAN_eV": {"Al": 0.2, "N": 0.01}, "electronic_permittivity_in_the_slab's_middle_in_r²SCAN": 4.3, "change_of_the_vacuum_level_from_the_clean_face's_in_r²SCAN_eV": 0.76}, "lines": [{"line": "F 1s", "atom": "F1", "which_is": "F, bonded to Al of the surface", "atoms_like_it_with_itself": 1, "bond_lengths_ang": {"surface Al": [1.73]}, "hydrogen_bonds": ["accepted from N, 1.96 Å from the H", "accepted from N, 2.18 Å from the H", "accepted from F, 1.54 Å from the H"], "height_over_the_clean_face's_outermost_heavy_atom_ang": -0.2, "binding_energy_eV": {"r²SCAN": 689.65, "HSE06": 689.5, "PBEsol": 689.61}, "shifts": [{"from": "free F2's F bonded to F", "eV": {"r²SCAN": -7.1, "HSE06": -7.23, "PBEsol": -7.23}, "initial-state_part_in_r²SCAN_eV": -4.5, "final-state_part_in_r²SCAN_eV": -2.6}], "in_r²SCAN": {"bader_charge_without_and_with_the_hole_e": [-0.88, -0.06], "species'_gain_of_bader_electrons_with_the_hole": 0.15, "correction_for_the_hole's_images_already_included_eV": 3.27}}, {"line": "F 1s", "atom": "F2", "which_is": "F in HF (which has no bond to the surface), bonded to H", "atoms_like_it_with_itself": 1, "bond_lengths_ang": {"H": [0.95]}, "hydrogen_bonds": ["donated to F, 1.54 Å from the H"], "height_over_the_clean_face's_outermost_heavy_atom_ang": 2.1, "binding_energy_eV": {"r²SCAN": 690.67, "HSE06": 690.64, "PBEsol": 690.59}, "shifts": [{"from": "free F2's F bonded to F", "eV": {"r²SCAN": -6.07, "HSE06": -6.09, "PBEsol": -6.25}, "initial-state_part_in_r²SCAN_eV": -4.69, "final-state_part_in_r²SCAN_eV": -1.38}], "in_r²SCAN": {"bader_charge_without_and_with_the_hole_e": [-0.82, null], "species'_gain_of_bader_electrons_with_the_hole": 0.09, "correction_for_the_hole's_images_already_included_eV": 3.67}}, {"line": "Al 2p3/2", "atom": "Al3", "which_is": "surface Al bonded to 3 N, and to F of the species", "atoms_like_it_with_itself": 1, "bond_lengths_ang": {"N": [1.87, 1.87, 1.88], "species F": [1.73]}, "height_over_the_clean_face's_outermost_heavy_atom_ang": -2.0, "binding_energy_eV": {"r²SCAN": 77.57, "HSE06": 77.5, "PBEsol": 77.41}, "shifts": [{"from": "the substrate's own line", "eV": {"r²SCAN": 0.13, "HSE06": 0.15, "PBEsol": 0.13}, "initial-state_part_in_r²SCAN_eV": -0.15, "final-state_part_in_r²SCAN_eV": 0.28}], "in_r²SCAN": {"bader_charge_without_and_with_the_hole_e": [2.43, 2.78], "correction_for_the_hole's_images_already_included_eV": 3.09}}, {"line": "N 1s", "atom": "N4", "which_is": "surface N bonded to 2 H and N", "atoms_like_it_with_itself": 1, "bond_lengths_ang": {"H": [1.01, 1.01], "N": [1.45]}, "hydrogen_bonds": ["donated to F, 1.96 Å from the H", "accepted from N, 2.00 Å from the H"], "height_over_the_clean_face's_outermost_heavy_atom_ang": 1.1, "binding_energy_eV": {"r²SCAN": 404.35, "HSE06": 404.42, "PBEsol": 404.33}, "shifts": [{"from": "the substrate's own line", "eV": {"r²SCAN": 3.65, "HSE06": 3.66, "PBEsol": 3.48}, "initial-state_part_in_r²SCAN_eV": 2.18, "final-state_part_in_r²SCAN_eV": 1.47}], "in_r²SCAN": {"bader_charge_without_and_with_the_hole_e": [-0.8, -0.94], "correction_for_the_hole's_images_already_included_eV": 3.45}}, {"line": "N 1s", "atom": "N5", "which_is": "surface N bonded to 2 H, N and Al", "atoms_like_it_with_itself": 1, "bond_lengths_ang": {"H": [1.04, 1.06], "N": [1.45], "Al": [1.98]}, "hydrogen_bonds": ["donated to N, 1.75 Å from the H", "donated to N, 1.83 Å from the H"], "height_over_the_clean_face's_outermost_heavy_atom_ang": 0.0, "binding_energy_eV": {"r²SCAN": 404.21, "HSE06": 404.27, "PBEsol": 404.17}, "shifts": [{"from": "the substrate's own line", "eV": {"r²SCAN": 3.51, "HSE06": 3.51, "PBEsol": 3.33}, "initial-state_part_in_r²SCAN_eV": 2.54, "final-state_part_in_r²SCAN_eV": 0.97}], "in_r²SCAN": {"bader_charge_without_and_with_the_hole_e": [-1.13, -1.09], "correction_for_the_hole's_images_already_included_eV": 3.31}}], "agreement_of_the_functionals": {"shifts_whose_sign_they_agree_on": 5, "shifts_whose_sign_they_disagree_on": 0, "their_mean_span": "0.14 eV, or 3% of the shifts' mean size"}, "clean_face's_top_atoms'_binding_energies_in_r²SCAN_eV": ["N bonded to 2 H and Al, 0.0 Å deep: 401.50", "Al bonded to 4 N, 1.8 Å deep: 77.08", "N bonded to 3 H and Al, 0.0 Å deep: 403.39", "N bonded to 4 Al, 2.5 Å deep: 400.50"], "structure": {"about": "In Å, with z along the outward normal. The atoms with lines are numbered, and the rest of the species and the slab's nearest atoms follow.", "cell_ang": [[10.752, 0.0, 0.0], [-5.376, 9.311, 0.0], [0.0, 0.0, 24.0]], "atoms": ["F1 0.00 0.00 0.00", "F2 -0.26 -0.78 2.34", "Al3 0.00 -0.05 -1.73", "N4 0.12 2.46 1.35", "N5 -0.03 3.37 0.23", "H -0.13 -0.52 1.44", "H -0.35 2.86 2.15", "H -0.33 1.58 1.11", "H -0.89 3.95 0.36", "H 0.82 3.99 0.30", "N 1.79 -0.03 -2.27", "N -0.90 -1.60 -2.26", "N -0.91 1.51 -2.26", "Al 0.00 3.04 -1.72", "H 1.97 2.03 0.72", "H -1.81 -1.51 0.77", "H 1.91 -0.85 0.61", "H 0.62 -2.63 0.70", "H -2.18 2.09 0.76", "H 0.75 5.87 0.61", "H -0.91 5.89 0.57", "H -2.66 0.57 0.57", "N 2.43 4.68 0.20", "N -2.59 4.63 0.23", "N -0.89 4.61 -2.26", "H -2.93 3.77 0.64", "N -0.06 6.32 0.19", "H -0.85 -3.30 0.71", "N 2.64 -1.42 0.20", "N 2.79 1.71 0.21"]}, "run_times": ["the ground state of a slab in VASP, in PBEsol and then r²SCAN and then HSE06, with its answer to a field (146 atoms): 747 s on 16 vCPUs (Intel Xeon).", "a core hole of a slab in VASP, in PBEsol and then r²SCAN and then HSE06, 5 runs (146 atoms): 470 to 549 s each on 16 vCPUs (AMD EPYC, Intel Xeon)."]}